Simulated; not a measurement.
{"formula": "Mn4GeSe8", "space_group": "R-3m", "property": "band gap", "method": {"name": "HSE06, without phonons or spin–orbit coupling", "program": "dft", "known_error": "In our tests HSE06 left no gap in two magnets that are measured to have one of about 1 eV or more."}, "notes": ["The calculation keeps the crystal's symmetry, so it could miss a gap that needs orbitals or charges to order, or atoms to pair.", "The remaining notes are on the crystal's structure and ground state.", "Without a U, r²SCAN can turn an insulating sulfide or selenide with moments into a metal, as r²SCAN did GaV₄S₈ in our tests, though most such metals had no gap in HSE06 either.", "r²SCAN can give a metal moments that are too large, or that the real one lacks, and can choose the wrong order."], "caution": "The crystal's structure or ground state is in some doubt; see the notes after the results.", "structure": {"cell": {"a": 7.327, "c": 18.818}, "sites": [["Mn", "3a", 0, 0, 0], ["Mn", "9e", 0.5, 0, 0], ["Ge", "3b", 0, 0, 0.5], ["Se", "6c", 0, 0, 0.2605], ["Se", "18h", 0.1634, 0.8366, 0.5906]], "relaxed_in": "r²SCAN", "starting_structure": "a calculated one from the Alexandria database"}, "values": {"band_gap_eV": 0.0}, "ground_state": {"method": "r²SCAN", "program": "dft", "energy_above_hull_meV_per_atom": 57, "band_gap_eV": 0.0, "magnetic_order": "ferromagnetic"}, "notes_on_the_results": {"notes": ["It isn't counted as a half-metal in HSE06: the minority spin has a gap of 1.56 eV, but the Fermi level lies at or beyond its lower edge.", "The remaining notes are on the crystal's structure and ground state.", "Another structure of this formula, one built by analogy with a form of GeV₄Se₈, in space group F-43m, lies 7 meV per atom below the crystal.", "The Mn ions lie on a symmetry axis and, by a rough count from the net moment, may have their d level partly filled, and no run started from a Jahn–Teller distortion that alternates from ion to ion. So r²SCAN could have missed a gap that needs such a distortion, or an order of the orbitals or charges."]}, "run_times": {"this_property": ["HSE06 single point with band energies (13 atoms, 4×4×4 k-mesh, bands at 4 k-points, spin-polarised): 2.2 min on 16 vCPUs (Intel Xeon).", "HSE06 single point with band energies (13 atoms, 4×4×4 k-mesh, bands at 4 k-points, spin-polarised): 58 s on 32 vCPUs (AMD EPYC).", "PBEsol+U single point, 6 runs (13 atoms, 2×2×2 k-mesh, spin-polarised): 6 to 11 s each on 4 vCPUs (AMD EPYC), summing to 50 s.", "PBEsol+U search for the lowest filling of the orbitals (13 atoms, 2×2×2 k-mesh, spin-polarised, light settings): 10 s on 4 vCPUs (AMD EPYC).", "Together these used 71 vCPU-minutes."]}}